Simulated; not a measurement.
{"title": "A matched pair for the selective deposition of Si₃N₄: Si₂Cl₆, with no inhibitor, on H-terminated Si and on Si₃N₄", "precursor": "Si₂Cl₆ [hexachlorodisilane]", "series": ["Selective deposition: each precursor, with no inhibitor, on two surfaces. The first is Si(100)-(2×1), with one H on each dimer atom, and the second is amorphous Si₃N₄ with 4.3 NH₂ and 4.3 NH per nm²"], "method": "Plane-wave PAW DFT, on periodic slabs. Learned potentials quenched any glass and proposed the poses and paths, and r²SCAN+rVV10 refined the lowest, so it gives the structures, bond lengths and charges. The other functionals' energies are single points on those structures, with hybrids only where the slab has a gap. A lower pose or path may exist, and only a few sorts of first reaction were searched.", "known_errors": "Such calculations failed our test of whether they predict a measured selectivity. A kinetic rule, which we fixed beforehand, turned their energies into a call of growth on one surface, on the other, or with no selectivity. It was right for 22 of 50 published cases (44%), where always saying “no selectivity” is right for 25. Of the 25 selective cases it got 6 and had 3 backwards, and it called 9 of the other 25 selective. Where all the functionals agreed it was right for 19 of 38. On 24 further cases it got 11, as does that same guess. This tests the slabs, the energies and that rule together, and says nothing of any one energy's accuracy. The simpler comparisons of rates that are given here weren't tested themselves, and neither they nor the methods' agreement should be read as a forecast of whether or where a film grows. Each surface is one small, ideal patch, which is taken to stay as it is. A rate is that of the most reactive site that was found, however scarce, so a face with few such sites can seem as reactive as one with many. Steps, grain boundaries, dirt, later reactions, the precursor's decomposition in the gas and the growth of nuclei are left out, so a ratio of first steps' rates isn't a film's selectivity. This method's transition states missed our check against measurements: r²SCAN+rVV10 put 18 of 19, mostly of small molecules on silicon and metals, lower against the gas than experiments do, and was off by 0.38 eV on average (76% of their mean size, or 3.7 decades in a rate at 250 °C), and rev-vdW-DF2 by 0.30 eV (59%). A second check judged r²SCAN+rVV10's mean errors by pass marks that we fixed beforehand. Its measurements are mostly of small molecules, and its desorptions mostly of weakly bound ones, near 200 K. The 55 free-energy barriers to desorption from metals were 22% off, mostly too high, which passes, but is no better than guessing one value for all (rev-vdW-DF2 was 30% off, mostly too low, and misses). Without Au and Ag r²SCAN+rVV10's error is 32%, which would miss. The 31 on bare oxides and graphite were 18% off, which passes (rev-vdW-DF2 was 29% off, and misses). The 20 prefactors of desorption were 1.5 decades off, mostly too high, which only just passes, but is no better than guessing one value for all. The 16 free-energy barriers to a first reaction on metals were 26% off, mostly too low, which misses (rev-vdW-DF2 was 26% off, mostly too low, and misses). The 14 free-energy barriers to a layer's decomposition on metals were 51% off, mostly too high, which misses, and is no better than guessing one value for all (rev-vdW-DF2 was 50% off, and misses). The worst was four times too high, in a perfect layer that left its fragments no free site, and 3 more layers gave no value. The 10 chances that a precursor reacts at a collision were 4.2 decades off, too high in 8, which misses, and is no better than guessing one value for all (rev-vdW-DF2 was 4.0 decades off, too high in 8, and misses). About half of those references are our estimates from the dose that saturates a face, whereas the calculation is for its best site. The 12 chances that H₂ or CH₄ reacts at a collision with a metal were 1.6 decades off, too high in 12, which passes (rev-vdW-DF2 was 1.0 decades off, too high in 10, and passes). The 43 full layers' densities were 27% off, which misses. On metals the outcome was right for 42 of 43 molecules that react on heating, and 18 of 27 that leave whole, which misses. Another 5 of its slowest cases hadn't ended. No rate was checked for a precursor of Mo, Ru or Hf, on a native oxide, or for any precursor on a layer. Our H-terminated Si(100) is taken to keep all its H, but a dimer's loss of H₂ costs only 2.2 eV on average in r²SCAN+rVV10. So a hot face has some bare dimers, whose reactions are left out, and can outweigh those that are given. The Si₃N₄ slab isn't in its lowest form. The values here count from the slab as it was prepared, unless they say otherwise.", "definitions": "Energies are electronic ones, in eV, with no zero-point term. A binding energy, a top and a reaction energy count from the surface and the molecule apart, and are negative where they lie lower. A reaction's top is its highest saddle, or what stands in for one, and its products may lie higher still. Its barrier is that top above the whole molecule's bound state, as it's given. No barrier was searched between that state and the gas or a path's start, so the desorption barrier is taken as the binding's size. A reaction's values are those of the site where its path was followed, and its product may lie lower at another. A table of the fastest reaction's rates takes each method's own fastest at each temperature. A star marks what is bound to the surface, and ·H a molecule or ligand that has taken up a hydrogen.", "rates": {"about": "Rates are by transition-state theory, from each named method's energies on r²SCAN+rVV10's structures, with a value for each temperature. The spread is the range of the methods' logarithms. rev-vdW-DF2 and optB88-vdW are close kin, so their agreement shows little. Gases are ideal, with their translation, rigid rotation, symmetry number and spin. Calculated vibrations are r²SCAN+rVV10's harmonic ones, of the whole molecule and of the surface's light atoms that it engages. A small imaginary one counts as real, and any under 50 cm⁻¹ is raised to that. Estimated vibrations come from a rule of ours, which turns a gas's rigid motions into soft vibrations and is fitted to calculated ones, so their prefactors are only typical ones. On 919 calculated states, most of them outside that fit, it misses the free energy's thermal part by 12% on average (about 13-fold in a rate at 280 °C), and by far more with bulky ligands, so it's shifted to match a like calculated state where there is one. Every site is taken to cover 0.2 nm², to match the calculated one, to ignore its neighbours and to trap each molecule that strikes it while it's empty. Desorption follows from that by detailed balance. “At once” marks a constant over kT/h, about 10¹³ s⁻¹, where this theory fails and no spread is given. A reaction's rate is how fast an unreacted site is converted for good, if that were its only reaction. A product can fall back until its by-product leaves, or until a further step uses it up, which is assumed to take a second. Only the time that a site spends unreacted is counted, so a rate can exceed that step's. The rate includes the wait for a molecule, so it can't exceed the collisions, and methods that all reach that limit may still differ on the barrier. Tunnelling, other conformers and a weakly bound molecule's free gliding are left out, so the spread isn't the whole error. These are single steps on an ideal face, and not rates of growth.", "celsius": [250, 400, 550], "pressures_Pa": {"precursor": 10}}, "surfaces": {"H-terminated Si": {"is": "Si(100)-(2×1), with one H on each dimer atom", "note": "This is the flat monohydride, whereas a wafer that was last cleaned in HF is rougher and richer in H.", "slab's_band_edges_from_the_vacuum_eV": {"r²SCAN+rVV10": {"highest_filled": -5.24, "lowest_empty": -3.56}, "HSE06-D3(BJ)": {"highest_filled": -5.49, "lowest_empty": -3.37}}}, "Si₃N₄": {"is": "amorphous Si₃N₄ with 4.3 NH₂ and 4.3 NH per nm²", "note": "This is one patch of 1.2 nm² of one glass, whose sites differ from each other and from other patches'. Its top has tetrahedra that share an edge, which may be unusually reactive.", "slab's_band_edges_from_the_vacuum_eV": {"r²SCAN+rVV10": {"highest_filled": -4.53, "lowest_empty": -0.76}, "HSE06-D3(BJ)": {"highest_filled": -5.15, "lowest_empty": -0.75}}}}, "precursor_on_the_clean_surfaces": {"H-terminated Si": {"cell": "1.18 nm², 80 atoms before the gas, 2×2 k-points and 510 eV", "whole_molecule": {"held_by": "no bond or hydrogen bond, going by distances", "shortest_distances_Å": {"its Si to the face's H": 2.76}, "binding_energy_eV": {"r²SCAN+rVV10": -0.46, "rev-vdW-DF2": -0.46, "optB88-vdW": -0.65, "HSE06-D3(BJ)": -0.7, "ωB97M-V": -0.64, "spread": "0.24 eV (52%)"}, "vibrations": "calculated", "desorption": {"log10_rate_constant_per_second": {"r²SCAN+rVV10": ["at once", "at once", "at once"], "rev-vdW-DF2": ["at once", "at once", "at once"], "optB88-vdW": [12.0, 13.1, "at once"], "HSE06-D3(BJ)": [11.6, 12.8, "at once"], "ωB97M-V": [12.1, "at once", "at once"]}}}, "fastest_reaction_by_r²SCAN+rVV10_at_400_C": {"equation": "Si–H* + Si₂Cl₆ → Si–Cl* + SiH(SiCl₃)Cl₂", "sort": "a swap of its Cl for the hydrogen of the face's Si–H", "lengths_at_its_top_Å": {"Si–H, parting": 1.68, "Si–Cl, forming": 2.65, "Si–H, forming": 1.59}, "barrier_eV": {"r²SCAN+rVV10": 1.5, "rev-vdW-DF2": 1.35, "optB88-vdW": 1.4, "HSE06-D3(BJ)": 1.49, "ωB97M-V": 1.7, "spread": "0.35 eV (23%)"}, "top_eV": {"r²SCAN+rVV10": 1.04, "rev-vdW-DF2": 0.89, "optB88-vdW": 0.75, "HSE06-D3(BJ)": 0.8, "ωB97M-V": 1.05, "spread": "0.30 eV (29%)"}, "desorption_barrier_of_the_by_product_eV": {"r²SCAN+rVV10": 0.38, "rev-vdW-DF2": 0.37, "optB88-vdW": 0.52, "HSE06-D3(BJ)": 0.55, "ωB97M-V": 0.5, "spread": "0.18 eV (47%)"}, "vibrations": "calculated", "log10_prefactor_per_second_at_400_C": 12.7}, "log10_rate_of_the_fastest_reaction_per_site_per_second": {"r²SCAN+rVV10": [-11.4, -9.0, -7.4], "rev-vdW-DF2": [-10.0, -7.9, -6.5], "optB88-vdW": [-8.6, -6.8, -5.6], "HSE06-D3(BJ)": [-9.1, -7.2, -5.9], "ωB97M-V": [-11.5, -9.1, -7.5], "spread": [2.9, 2.3, 1.9]}, "other_reactions": [{"equation": "Si–H* + Si₂Cl₆ → Si–Si(SiCl₃)Cl₂* + HCl", "r²SCAN+rVV10": {"top_eV": 1.42}}]}, "Si₃N₄": {"cell": "1.16 nm², 105 atoms before the gas, 1×1 k-points and 510 eV", "doubts": ["Some of these results are doubtful; see the notes after them."], "whole_molecule": {"held_by": "1 bond between its Si and the face's N and 4 hydrogen bonds between its Cl and the face's H", "shortest_distances_Å": {"its Si to the face's N": 1.72, "its Cl to the face's H": 2.25}, "its_most_stretched_bond": "Si–Cl, by 13%", "bader_charge_of_the_bound_molecule_e": -0.1, "binding_energy_eV": {"r²SCAN+rVV10": -1.27, "rev-vdW-DF2": -1.15, "optB88-vdW": -1.36, "HSE06-D3(BJ)": -1.56, "ωB97M-V": -1.38, "spread": "0.41 eV (32%)"}, "vibrations": "calculated", "desorption": {"log10_prefactor_per_second_at_400_C": 19.0, "log10_rate_constant_per_second": {"r²SCAN+rVV10": [8.1, 10.6, 12.1], "rev-vdW-DF2": [9.2, 11.4, 12.8], "optB88-vdW": [7.2, 9.8, 11.5], "HSE06-D3(BJ)": [5.4, 8.4, 10.3], "ωB97M-V": [7.0, 9.7, 11.4], "spread": [3.8, 3.0, 2.5]}}}, "fastest_reaction_by_r²SCAN+rVV10_at_400_C": {"equation": "N–H* + Si₂Cl₆ → N–Si(SiCl₃)Cl₂* + HCl", "sort": "exchange of its Cl with the face's N–H", "lengths_at_its_top_Å": {"N–H, parting": 1.28, "Si–Cl, parting": 2.27, "Si–N, forming": 1.82}, "barrier_eV": {"r²SCAN+rVV10": 0.72, "rev-vdW-DF2": 0.7, "optB88-vdW": 0.74, "HSE06-D3(BJ)": 0.76, "ωB97M-V": 0.82, "spread": "0.12 eV (17%)"}, "top_eV": {"r²SCAN+rVV10": -0.54, "rev-vdW-DF2": -0.46, "optB88-vdW": -0.63, "HSE06-D3(BJ)": -0.79, "ωB97M-V": -0.56, "spread": "0.33 eV (61%)"}, "desorption_barrier_of_the_by_product_eV": {"r²SCAN+rVV10": 0.9, "rev-vdW-DF2": 0.81, "optB88-vdW": 0.85, "HSE06-D3(BJ)": 0.93, "ωB97M-V": 0.88, "spread": "0.12 eV (13%)"}, "vibrations": "calculated", "log10_prefactor_per_second_at_400_C": 12.6, "notes_on_the_results": {"doubts": ["At its path's end the HCl has given its proton to another atom, so its desorption energy includes its forming again."]}}, "log10_rate_of_the_fastest_reaction_per_site_per_second": {"r²SCAN+rVV10": [2.5, 1.4, 0.7], "rev-vdW-DF2": [1.7, 0.7, 0.2], "optB88-vdW": [3.2, 2.0, 1.3], "HSE06-D3(BJ)": [4.1, 3.2, 2.2], "ωB97M-V": [2.6, 1.5, 0.9], "spread": [2.4, 2.5, 2.0]}, "other_reactions": [{"equation": "N–H* + Si₂Cl₆ → N–SiCl₃* + SiHCl₃", "r²SCAN+rVV10": {"top_eV": -0.37}}], "notes_on_the_results": {"doubts": ["One of the face's protons moved to, or well towards, another atom under the bound molecule. The binding includes that, and no barrier to it was searched for."]}}}, "comparison": {"about": "These are calculated steps on ideal slabs, and no forecast of whether or where a film grows, even where the methods agree. A rule that we built on such steps called 22 of 50 published cases of selective deposition rightly (44%), where always saying “no selectivity” gets 25. What follows comes from the same states as the rates above. The precursor's uptake is how often an empty site gains it for at least a second. Where the bound molecule stays that long, every collision is assumed to count, less any that a calculated saddle before that state turns back. Otherwise it's the collisions times the chance of its likeliest reaction that leaves its central atom there. It has a range where a product can fall back or carry that atom off, or where the whole molecule, if it ignored its neighbours, would fill most sites but leaves within a second, as the further step that uses that state up takes a second or no time. Where r²SCAN+rVV10 has a by-product leave within that second, its calculated exit is the further step, and gives no range.", "log10_of_the_precursor's_uptake_on_H-terminated Si_over_that_on_Si₃N₄": {"r²SCAN+rVV10": ["-17.0 to -13.9", "-12.8 to -10.3", "-10.1 to -8.1"], "rev-vdW-DF2": ["-14.8 to -11.7", "-11.0 to -8.6", "-8.6 to -6.7"], "optB88-vdW": ["-15.1 to -11.8", "-11.3 to -8.8", "-9.0 to -6.9"], "HSE06-D3(BJ)": ["-16.3 to -13.2", "-12.8 to -10.4", "-10.1 to -8.1"], "ωB97M-V": ["-17.5 to -14.2", "-13.2 to -10.6", "-10.5 to -8.4"], "spread": [2.7, 2.2, 1.9]}, "at_400_C": "By r²SCAN+rVV10, on H-terminated Si the precursor is taken up by reacting (Si–H* + Si₂Cl₆ → Si–Si(SiCl₃)Cl₂* + HCl), at under 10^-10 s⁻¹, or at about 10^-9 s⁻¹ if the product of another path (Si–H* + Si₂Cl₆ → Si–Cl* + SiH(SiCl₃)Cl₂), which can fall back or desorb, is used up at once. On H-terminated Si every H is taken to stay, but some may leave as H₂ at this temperature, and the uptake at the freed atoms, which is left out, could be far faster and so overturn any lead of the other face's. On Si₃N₄ the precursor is taken up by reacting (N–H* + Si₂Cl₆ → N–Si(SiCl₃)Cl₂* + HCl), at about 10^1 s⁻¹. On Si₃N₄ part of that reaction's way has no calculated top, so the rate may be too high. Its calculated uptake is at least tenfold faster on Si₃N₄ by all 5 methods."}, "run_times": {"about": "Measured hours of all the calculations that this pair draws on, most of which other records share. A card is a GPU.", "programs": ["dft", "dft", "PET-MAD-S 1.6.0", "simple-dftd3 1.7"], "r²SCAN+rVV10": {"core_hours": 71.07}, "rev-vdW-DF2": {"core_hours": 4.72}, "optB88-vdW": {"core_hours": 6.34}, "HSE06-D3(BJ)": {"core_hours": 21.5, "card_hours": 0.05}, "ωB97M-V": {"core_hours": 76.01, "card_hours": 0.1}, "searches, and other runs": {"core_hours": 172.24, "card_hours": 0.15}}}